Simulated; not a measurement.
{"material": "amorphous Si₈₈Al₁₂ oxynitride with 85% N", "family": "silicate glasses and oxynitrides", "design": {"base": "Si", "second": "Al", "second_percent": 12, "third": null, "third_percent": 0, "fourth": null, "fourth_percent": 0, "nitrogen": 85}, "nominal_atomic_percent": {"Al": 5.08, "N": 49.0, "O": 8.65, "Si": 37.27}, "method": "One cell of this glass, which learned potentials quenched from the melt and DFT then relaxed. One cell's values scatter about the glass's. Springs kept the hot anions from pairing. So fast a quench leaves more disorder than a real glass has, and the composition may really crystallise or unmix. VASP then calculated the cells in r²SCAN+rVV10 at one k-point, without spin. A cell counts as relaxed if no force is over 0.15 eV/Å. A learned potential proposes how the ions follow a strain or a field, and directions in which it slides are pinned. That can leave one cell's modulus a fifth too high. The moduli are Voigt's averages, an upper bound. Neighbours are counted within 1.32 times the cation's usual distance to its three nearest anions, and their means are over the cations. The mean bond length averages each kind of bond's median. The formation energy is from the elements' crystals and molecules, whose runs had their own cutoff and k-meshes, with no correction. The electrons' responses are plain r²SCAN's. The spectrum is of independent electrons on a finer mesh, with the empty bands raised by HSE06's shift. Tauc's line is fitted where α is 30,000 to 200,000 per cm, and no gap is given where it ends well below the cells' lowest transitions. The index is at 633 nm, from ε∞ in a finite field, with that spectrum's dispersion.", "check_against_measurements": {"summary": "Against measurements on dense films and bulk glasses of oxides and oxynitrides, this method's mean error, and its root-mean-square error in a change, were: density 1% low and 5% (45 cases); Young's modulus 18% low and 21% (29 cases); index 1% high and 3% (34 cases); dielectric constant κ 3% low and 37% (76 cases); Tauc gap 13% low and 23% (31 cases, and 1 with no value). Over amorphous materials of all sorts, they were 1% high and 2% for 50 bond lengths, and 1% high and 13% for 53 coordination numbers. No formation energy or thermal conductivity was compared.", "properties": {"density": {"bar": "met", "least_change_taken_as_resolved": "12%"}, "Young's modulus": {"bar": "missed, with an error in a change of 21% (23% among films), against a bar of 11% and 64% for predicting no change", "least_change_taken_as_resolved": "26%"}, "refractive index": {"bar": "missed, with an error in a change of 4.1% among films, against a bar of 3.5% and 19% for predicting no change", "least_change_taken_as_resolved": "7%"}, "dielectric constant κ": {"bar": "missed, with an error in a change of 37% (45% among films), against a bar of 15% and 90% for predicting no change", "least_change_taken_as_resolved": "45%"}, "Tauc gap": {"bar": "missed, with an error in a change of 23%, against a bar of 9% and 39% for predicting no change", "least_change_taken_as_resolved": "26%"}, "mean bond length": {"bar": "missed, with an error in a change of 2.7% among films, against a bar of 2% and 22% for predicting no change", "least_change_taken_as_resolved": "4%"}, "mean coordination number": {"bar": "missed, with an error in a change of 13% (15% among films), against a bar of 10% and 69% for predicting no change", "least_change_taken_as_resolved": "17%"}}}, "atoms_in_the_cell": {"Al": 5, "N": 47, "O": 9, "Si": 36}, "density_g_per_cm3": 3.069, "youngs_modulus_gpa": 226.011, "mean_coordination": 4.073, "mean_bond_length_angstrom": 1.746, "formation_energy_ev_per_atom": -1.362, "static_dielectric_constant": 8.663, "refractive_index": 1.99, "tauc_gap_ev": 4.684, "bulk_modulus_gpa": 168.385, "shear_modulus_gpa": 88.542, "electronic_dielectric_constant": 3.854, "hse06_gap_between_levels_at_gamma_ev": 3.883, "failures": [], "structure_from_the_learned_potential": {"cubic_cell_side_angstrom": 10.185, "positions_angstrom": {"Al": [[6.763, 4.47, 5.831], [8.051, 2.161, 0.848], [5.25, 3.906, 0.131], [0.776, 7.905, 6.22], [4.891, 8.889, 3.769]], "N": [[2.926, 1.043, 7.766], [1.555, 2.142, 5.683], [0.702, 6.226, 6.929], [9.132, 1.238, 6.33], [7.24, 3.414, 7.441], [0.195, 2.549, 3.496], [6.225, 0.684, 8.688], [5.444, 3.688, 1.975], [1.896, 5.593, 9.512], [4.671, 7.571, 5.036], [1.236, 9.654, 6.346], [8.262, 7.918, 4.561], [1.589, 4.822, 4.709], [6.829, 0.806, 1.129], [5.031, 5.006, 5.906], [1.535, 6.58, 2.127], [4.056, 10.005, 0.061], [3.233, 2.967, 3.63], [7.69, 0.873, 4.009], [0.723, 7.631, 4.396], [5.213, 0.747, 3.561], [2.271, 8.389, 8.748], [6.677, 5.561, 3.898], [8.061, 5.998, 6.171], [8.107, 3.48, 2.142], [9.12, 8.03, 2.086], [6.524, 8.36, 6.876], [5.87, 1.217, 6.355], [6.546, 8.434, 0.06], [9.483, 5.401, 3.499], [6.429, 8.802, 2.756], [6.623, 3.18, 4.55], [4.034, 6.895, 0.433], [2.429, 0.821, 2.324], [9.896, 1.453, 1.025], [9.873, 3.971, 6.768], [9.296, 8.508, 7.042], [1.671, 2.722, 9.513], [5.979, 5.426, 9.382], [10.114, 0.018, 3.634], [4.001, 6.509, 7.762], [1.365, 9.088, 0.954], [4.607, 3.236, 8.48], [0.221, 0.14, 8.805], [2.632, 4.033, 7.199], [4.378, 9.182, 7.411], [3.947, 5.725, 3.116]], "O": [[7.011, 3.229, 9.94], [6.804, 6.463, 1.417], [3.569, 8.518, 2.495], [9.188, 2.368, 8.878], [3.301, 0.325, 4.901], [10.08, 7.593, 9.886], [0.531, 4.16, 1.363], [8.662, 5.386, 8.746], [3.224, 4.028, 1.016]], "Si": [[0.899, 6.101, 3.742], [5.907, 10.057, 0.003], [4.119, 4.846, 7.311], [3.262, 6.857, 1.993], [6.743, 3.969, 3.024], [5.008, 5.995, 4.481], [1.257, 4.682, 6.42], [9.618, 8.545, 3.7], [0.406, 7.64, 1.273], [4.839, 7.692, 6.759], [1.727, 4.254, 0.224], [2.952, 6.795, 9.157], [3.349, 9.751, 8.593], [0.828, 8.882, 9.483], [5.904, 9.919, 7.272], [5.952, 2.183, 7.829], [2.28, 0.744, 6.146], [1.691, 3.131, 4.408], [8.94, 2.676, 7.271], [9.633, 3.93, 2.573], [2.913, 9.673, 1.356], [9.377, 5.546, 7.269], [9.303, 1.235, 4.536], [0.303, 1.646, 9.638], [7.313, 4.514, 8.927], [0.632, 1.049, 2.411], [3.538, 1.282, 3.575], [6.712, 0.271, 2.711], [9.974, 10.055, 7.128], [5.777, 6.84, 0.147], [8.198, 6.212, 4.33], [3.913, 4.078, 2.525], [7.389, 7.984, 1.616], [6.309, 1.576, 4.77], [7.996, 7.843, 6.264], [2.854, 2.675, 8.24]]}}, "structure_relaxed_by_dft": {"cubic_cell_side_angstrom": 10.177, "positions_angstrom": {"Al": [[6.764, 4.474, 5.817], [8.051, 2.162, 0.826], [5.218, 3.897, 0.13], [0.766, 7.905, 6.218], [4.882, 8.89, 3.774]], "N": [[2.926, 1.043, 7.756], [1.566, 2.14, 5.67], [0.695, 6.231, 6.933], [9.133, 1.249, 6.325], [7.232, 3.415, 7.433], [0.187, 2.548, 3.498], [6.205, 0.682, 8.679], [5.449, 3.675, 1.97], [1.88, 5.592, 9.502], [4.654, 7.562, 5.03], [1.224, 9.653, 6.332], [8.259, 7.906, 4.56], [1.591, 4.825, 4.709], [6.843, 0.796, 1.125], [5.023, 4.987, 5.898], [1.534, 6.583, 2.128], [4.053, 9.997, 0.064], [3.232, 2.966, 3.616], [7.693, 0.867, 4.008], [0.728, 7.632, 4.397], [5.216, 0.757, 3.55], [2.269, 8.379, 8.743], [6.668, 5.557, 3.903], [8.045, 5.991, 6.179], [8.112, 3.494, 2.11], [9.106, 8.02, 2.084], [6.507, 8.356, 6.855], [5.877, 1.223, 6.349], [6.533, 8.421, 0.06], [9.477, 5.395, 3.5], [6.426, 8.791, 2.766], [6.65, 3.18, 4.538], [4.027, 6.889, 0.436], [2.427, 0.815, 2.328], [9.886, 1.459, 1.029], [9.865, 3.975, 6.779], [9.278, 8.506, 7.04], [1.663, 2.719, 9.503], [5.964, 5.419, 9.375], [10.106, 0.019, 3.624], [3.994, 6.496, 7.756], [1.36, 9.075, 0.953], [4.598, 3.236, 8.457], [0.217, 0.14, 8.8], [2.623, 4.034, 7.199], [4.367, 9.172, 7.41], [3.945, 5.714, 3.106]], "O": [[6.982, 3.21, 9.922], [6.791, 6.45, 1.426], [3.568, 8.511, 2.497], [9.171, 2.366, 8.88], [3.314, 0.324, 4.902], [10.06, 7.587, 9.87], [0.587, 4.152, 1.405], [8.655, 5.371, 8.763], [3.253, 4.017, 0.984]], "Si": [[0.901, 6.101, 3.741], [5.903, 10.049, 0.006], [4.114, 4.831, 7.306], [3.255, 6.85, 1.992], [6.754, 3.969, 3.009], [4.998, 5.985, 4.482], [1.253, 4.69, 6.421], [9.614, 8.538, 3.698], [0.398, 7.629, 1.268], [4.823, 7.683, 6.753], [1.733, 4.248, 0.219], [2.947, 6.787, 9.152], [3.342, 9.748, 8.59], [0.826, 8.871, 9.469], [5.888, 9.912, 7.261], [5.945, 2.184, 7.827], [2.278, 0.74, 6.138], [1.689, 3.134, 4.399], [8.928, 2.682, 7.27], [9.635, 3.926, 2.572], [2.908, 9.662, 1.357], [9.366, 5.551, 7.282], [9.304, 1.238, 4.53], [0.3, 1.64, 9.634], [7.298, 4.509, 8.928], [0.637, 1.045, 2.407], [3.539, 1.283, 3.571], [6.717, 0.265, 2.708], [9.961, 10.052, 7.125], [5.769, 6.827, 0.149], [8.195, 6.203, 4.329], [3.92, 4.07, 2.514], [7.381, 7.975, 1.616], [6.314, 1.579, 4.762], [7.982, 7.839, 6.257], [2.844, 2.671, 8.224]]}}, "run_times": ["melt and quench on the learned potential PET-MAD-S 1.6 (with VASP's single points, to correct its pressure), 6 runs (97 to 99 atoms): 3,211 to 5,155 s each on 4 vCPUs (AMD EPYC, Intel Xeon).", "r²SCAN+rVV10 relaxation in VASP, 6 runs (97 to 99 atoms): 229 to 474 s each on 16 vCPUs (AMD EPYC, Intel Xeon).", "r²SCAN response to a field in VASP, 4 runs (97 to 99 atoms): 628 to 1,047 s each on 16 vCPUs (AMD EPYC).", "r²SCAN+rVV10 force constants in VASP, 4 runs (97 to 99 atoms): 467 to 912 s each on 16 vCPUs (AMD EPYC, Intel Xeon).", "r²SCAN+rVV10 elastic constants in VASP, 6 runs (97 to 99 atoms): 535 to 851 s each on 16 vCPUs (AMD EPYC, Intel Xeon).", "HSE06 levels in VASP, 4 runs (97 to 99 atoms): 86 to 167 s each on 16 vCPUs (AMD EPYC, Intel Xeon).", "r²SCAN optical spectrum in VASP, 4 runs (97 to 99 atoms): 332 to 501 s each on 16 vCPUs (AMD EPYC)."]}